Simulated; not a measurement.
{"formula": "Na3PaTi2S6", "space_group": "C2/m", "property": "orbital make-up of the electronic states", "method": {"name": "r²SCAN, with Löwdin's projections of the states", "program": "our DFT code", "known_error": "In our tests on 61 crystals, our DFT code and VASP agreed within 0.05 eV on a centre and 1 point on a share nine times in ten, but another choice of orbitals often changes a share by 10 to 60% of itself, and typically moves a centre by 0.1 eV, or by 0.3 for an early metal's d and 0.7 for a metal's p."}, "notes": ["Our DFT code projects the states on free atoms' orbitals, made orthogonal by Löwdin's method, and our own script averages over energy, so counts and shares are approximate.", "A shell's centre is the mean energy of the middle 80% of its filled states, over all its element's atoms, and its marks are the means around their 10% and 90% points. Its count includes its share of the bonds, so a formally empty shell has one too.", "In reality the 5f states of Pa are much changed by spin–orbit coupling and by correlation, which are left out, so their figures are only a rough guide.", "The shares of the highest filled and the lowest empty state are means over any states that are degenerate with them. Those within 0.3 eV can differ, since a flatter band nearby can outweigh that state.", "The rest of the states lies in shells that aren't named, such as most elements' outer s, or in no orbital, as between the atoms. Most metals' empty p shells aren't projected on, so their neighbours' counts and shares take in part of that weight.", "The d shell of Pa is wide enough to take in part of the neighbours' states, so its weight in the filled states can be too high.", "The remaining notes are on the crystal's structure and ground state.", "Few compounds of Pa have been made, so a missing competing phase is likelier than usual.", "A partly filled 5f shell has several states in r²SCAN, and a calculation can end in one that is up to 0.1 eV per atom above the lowest, with another gap and another ranking of the magnetic orders.", "r²SCAN puts the filled 5f levels of protactinium too high and the empty ones too low, so the real gap may be much wider than r²SCAN's.", "r²SCAN can choose the wrong magnetic order, or give one to a crystal that really has none."], "caution": "The crystal's structure or ground state is in some doubt; see the notes after the results.", "values": {"filled_shells": {"Pa 6d": {"electrons_per_atom": 2.7, "centre_eV": null, "lower_mark_eV": null, "upper_mark_eV": -2.3}, "Pa 5f": {"electrons_per_atom": 1.7, "centre_eV": -2.01, "lower_mark_eV": -4.2, "upper_mark_eV": -0.1}, "Ti 3d": {"electrons_per_atom": 2.7, "centre_eV": -2.0, "lower_mark_eV": -6.2, "upper_mark_eV": -0.1}, "S 3p": {"electrons_per_atom": 4.8, "centre_eV": -3.84, "lower_mark_eV": -5.2, "upper_mark_eV": -2.7}}, "shares_within_0.3_eV_of_the_valence_band_top_percent": {"Ti 3d": 68, "Pa 5f": 16, "S 3p": 7, "Pa 6d": 5, "the rest": 4}, "shares_within_0.3_eV_of_the_conduction_band_bottom_percent": {"Ti 3d": 52, "Pa 5f": 34, "S 3p": 6, "Pa 6d": 5, "the rest": 4}, "shares_of_the_highest_filled_state_percent": {"Ti 3d": 86, "S 3p": 7, "Pa 6d": 6, "the rest": 2}, "shares_of_the_lowest_empty_state_percent": {"Ti 3d": 57, "Pa 5f": 22, "Pa 6d": 8, "S 3p": 6, "the rest": 6}}, "structure": {"cell": {"a": 6.474, "b": 11.195, "c": 6.998, "beta": 107.85}, "sites": [["Na", "2a", 0, 0, 0], ["Na", "4g", 0, 0.3356, 0], ["Pa", "2d", 0, 0.5, 0.5], ["Ti", "4h", 0, 0.17, 0.5], ["S", "4i", 0.2262, 0, 0.7191], ["S", "8j", 0.2517, 0.1736, 0.2796]], "relaxed_in": "r²SCAN", "starting_structure": "a calculated one from the Alexandria database"}, "ground_state": {"method": "r²SCAN", "program": "our DFT code", "energy_above_hull_meV_per_atom": 19, "magnetic_order": "antiferromagnetic"}, "notes_on_the_results": {"notes": ["Part of Pa 6d lies far down, among the s bands, which pull its lower mark down to −13.7 eV, and can pull its centre too, which comes out at −5.94 eV, so neither is given as a value.", "Energies are from the valence-band top, and states are counted down to −12 eV, or −17 for Pa 6d, Ti 3d and S 3p. A shell may have gaps between its marks, so its centre is a mean and needn't be a level. Weight in a distant band can pull a mark far out, and the centre too.", "The remaining notes are on the crystal's structure and ground state.", "The ground state's moments on protactinium are the spins alone, without the orbital moments that spin–orbit coupling brings. The real moments on protactinium, and their order, may be quite different, or they may vanish.", "In its magnetic order, a distortion strains the crystal by up to 0.3% and shifts atoms by up to 0.06 Å, which is averaged out in the structure that is given."]}, "run_times": {"this_property": ["Our DFT code, r²SCAN single point with density of states (24 atoms, 60 k-points, 432-point k-mesh for the density of states, spin-polarised): 7.7 min on 16 vCPUs (Intel Xeon)."]}}